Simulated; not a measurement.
{"formula": "K2MoO3(C2O4)·H2O", "space_group": "P2_1/c", "property": "band gap under pressure", "method": {"name": "r²SCAN+U+rVV10 (U = 2.7 eV on Mo), from cells of slightly less and more volume with the shape and atoms relaxed, at 0 K", "program": "dft", "known_error": "In our tests of r²SCAN on nine mostly stiff crystals without moments, the gap's dE/d ln V was on average 1.0 eV from the measured one and its dE/dP 7 meV per GPa, though a soft crystal's error per GPa can be many times that."}, "notes": ["The remaining notes are on the crystal's structure and ground state.", "In our tests on oxides, the gap in r²SCAN with a U missed measured ones by 0.5 eV on average, and was about as often too wide as too narrow."], "caution": "Some of these results are doubtful; see the notes after them.", "structure": {"cell": {"a": 8.623, "b": 12.614, "c": 7.374, "beta": 93.75}, "sites": [["K", "4e", 0.0932, 0.1106, 0.1964], ["K", "4e", 0.3658, 0.0143, 0.7237], ["Mo", "4e", 0.4361, 0.2336, 0.4321], ["H", "4e", 0.0018, 0.6215, 0.9216], ["H", "4e", 0.0758, 0.119, 0.7703], ["C", "4e", 0.2112, 0.7456, 0.5634], ["C", "4e", 0.271, 0.6321, 0.526], ["O", "4e", 0.0515, 0.0739, 0.6658], ["O", "4e", 0.0693, 0.7381, 0.0603], ["O", "4e", 0.1774, 0.5595, 0.4937], ["O", "4e", 0.2648, 0.1946, 0.9214], ["O", "4e", 0.317, 0.6853, 0.092], ["O", "4e", 0.3846, 0.1053, 0.3675], ["O", "4e", 0.4185, 0.6236, 0.5257], ["O", "4e", 0.4746, 0.2165, 0.675]], "relaxed_in": "r²SCAN+U+rVV10 (U = 2.7 eV on Mo)", "starting_structure": "a calculated one from the Materials Project"}, "values": {"gap_slope_with_pressure_meV_per_GPa": null, "gap_slope_with_log_volume_eV": null, "least_direct_gap_slope_with_log_volume_eV": null, "hydrostatic_bulk_modulus_GPa": 30.9}, "ground_state": {"method": "r²SCAN+U+rVV10", "program": "dft", "energy_above_hull_meV_per_atom": 92, "band_gap_eV": 3.38, "magnetic_order": "none"}, "notes_on_the_results": {"notes": ["With 2% less and more volume (steps of 0.02 in ln V), and the shape and atoms relaxed, the pressure changes by +0.65 and −0.58 GPa, which is a bulk modulus of 30.9 GPa. Each 1% of volume changes a by 0.23%, b by 0.41% and c by 0.36%, and the angles too.", "The r²SCAN+U+rVV10 gap changes by −6 meV when squeezed and by +18 meV when stretched. Those make no single slope. The squeezed side alone gives a dE/d ln V of 0.30 eV and the stretched side 0.92, and neither counts as a result.", "The least direct gap changes by 0 meV when squeezed and by +15 meV when stretched. Those make no single slope. The squeezed side alone gives a dE/d ln V of −0.01 eV and the stretched side 0.74, and neither counts as a result.", "Its elastic constants didn't settle whether the structure is mechanically stable, and these results are for it with its symmetry kept."]}, "run_times": {"this_property": ["r²SCAN+U+rVV10 relaxation in a fixed cell, 9 runs (60 atoms, 48 k-points): from 40 s (3 steps) to 3.2 min (8 steps) on 16 vCPUs (Intel Xeon), summing to 20 min.", "r²SCAN+U+rVV10 single point with band energies, 3 runs (60 atoms, 48 k-points, bands at 24 k-points): 41 to 45 s each on 16 vCPUs (Intel Xeon), summing to 2.1 min.", "Together these used 5.8 vCPU-hours."]}}